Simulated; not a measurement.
{"formula": "Ru2CrSi", "space_group": "P4/mmm", "property": "magnetic ground state among collinear orders", "method": {"name": "r²SCAN", "program": "dft", "known_error": "On metals of V to Ni other than oxides and halides in our tests, it told rightly whether a magnet has a net moment or is an antiferromagnet in 82 of 96, made strong magnets' net moments 14% too large on average, and gave moments to 13 of 22 that have no magnetic order. Its competing phases and elements may have used any of our builds. Put on one zero, their energies agreed within 0.13 meV per atom in nine of ten, but about one magnetic run in fifty ended in another state."}, "notes": ["The moments are spins alone, and a site's is that within a sphere whose radius is about 0.4 of its atom's shortest bond.", "r²SCAN puts the magnetic metals Cr, Fe and Co too low in energy beside many of their compounds, so one that has been made can seem unstable, most of all where that element is among its competing phases.", "Plain r²SCAN's moments in the antiferromagnetic metals that we tested were about right where the measured ones are large, but 1 to 2 μB too high where those are about 2 μB or less. Plain r²SCAN also gives moments, small or large, to many metals that have no magnetic order."], "caution": "Some of these results are doubtful; see the notes after them.", "structure": {"cell": {"a": 4.164, "c": 2.951}, "sites": [["Ru", "2e", 0, 0.5, 0.5], ["Cr", "1a", 0, 0, 0], ["Si", "1c", 0.5, 0.5, 0]], "relaxed_in": "r²SCAN", "starting_structure": "a calculated one from the Open Quantum Materials Database"}, "values": {"magnetic_order": "antiferromagnetic", "kind_of_order_is_decided_in_this_method": true, "net_moment_μB_per_formula_unit": 0.0, "site_moments_μB": {"Cr": [2.49, -2.49]}, "list_of_orders": [{"order": "the ground state's order (spins opposed in all of the Cr–Cr pairs at 2.96 Å and all at 4.16 Å)", "energy_meV_per_magnetic_atom": -99}, {"order": "spins opposed in all of the Cr–Cr pairs at 2.96 Å and half at 4.16 Å", "energy_meV_per_magnetic_atom": -84}, {"order": "spins opposed in half of the Cr–Cr pairs at 2.96 Å and half at 4.16 Å", "energy_meV_per_magnetic_atom": -50}, {"order": "spins opposed in half of the Cr–Cr pairs at 2.96 Å and all at 4.16 Å", "energy_meV_per_magnetic_atom": -45}, {"order": "parallel spins", "energy_meV_per_magnetic_atom": 0}]}, "ground_state": {"method": "r²SCAN", "program": "dft", "energy_above_hull_meV_per_atom": 103}, "notes_on_the_results": {"notes": ["By their coarse meshes of k-points, the list's energies can be several meV off.", "The crystal lies 103 meV per atom above another structure of this formula, one from the Materials Project in space group Fm-3m.", "Spins are opposed in all of the Cr–Cr pairs at 2.95 Å and in all at 4.16 Å. The spins form alternating (111) layers, 2.1 Å apart.", "This is the lowest state found from ten collinear starts. The list's distances and energies, per Cr, are from rougher runs with fewer k-points, on the structure relaxed from parallel spins. With the two compared states relaxed and with the full k-points, this state lies 98 meV per Cr below parallel spins. The list leaves out further states, from −40 up."]}}